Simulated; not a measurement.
{"material": "amorphous ZrO₂", "defect": "interstitial B", "method": "These results are calculated by density functional theory, in the hybrid HSE06 unless a key names another functional. The film is modelled by 6 periodic cells, with no surface, which were chosen from 12 for a low energy and a wide gap. First the learned potential PET-MAD-S 1.6 quenched them from the melt at about 70 K/ps, with springs to keep hot anions from pairing. r²SCAN then aged each by keeping whichever of over 100 local disturbances lowered it, and r²SCAN+rVV10 relaxed it to zero stress. Plain r²SCAN then relaxed its atoms once more. Each site is a random hollow of a cell. The film only relaxes about the defect, and isn't melted or annealed with it, so an impurity that was there during growth may be bonded otherwise. The search can move the defect by a bond or more, and to another place at each charge. Our plane-wave PAW DFT code relaxed each charge at fixed volume and spin, first in r²SCAN (500 eV) from distorted starts and from the neighbouring charges' structures, and then in HSE06 (450 eV) from the best of those, at Γ. Spin–orbit coupling and zero-point motion are left out. Charged cells have Kumagai and Oba's correction, and vertical levels that of Gake et al., both in our own code, with the film's dielectric constants from perturbation theory in r²SCAN, at Γ in one to three of its cells.", "known_error": "In our tests, mostly on vacancies, H and main-group guests in oxides and nitrides, a site's thermodynamic level in HSE06 moved by 0.05 eV in VASP at the same structures (root mean square), by 0.2 in a cell four times as large, and by 0.2 with 60% more starts, which moved a mean of six sites by 0.1. Most hardly moved, and a few by 1 eV or more. Those starts moved HSE06's vertical levels by 0.4 eV, and formation energies in both HSE06 and r²SCAN by 0.2, apart from two sites in Si₃N₄. Where we compared them, HSE06's gaps of such cells lay from about 1.5 eV under measured ones (SiO₂ and AlN) to about 1 over (Nb₂O₅), so whether a level near an edge is in a real film's gap isn't settled.", "check_against_measurements": "In HSE06, eleven vertical levels in amorphous oxides were 0.9 eV from measured absorption, photoemission and detrapping energies (root mean square), which misses our bar of 0.6, though an absorption also has the attraction that these leave out. The error in a change was 1.2 eV, against 2.1 for predicting none. HSE06's thermodynamic levels in two silicate glasses failed against redox potentials in melts: under 80% of pairs were in order, and changes were worse than predicting none. A melt compensates each charge and these cells don't, and the errors follow the defect's charge, by about 1 eV for each unit.", "definitions": "A level is the Fermi level at which two relaxed charges are equal in energy, whatever barrier lies between them. A vertical level keeps the atoms of its first charge, and has no attraction between electron and hole. Each method's edges are its own highest filled and lowest empty levels of the same cell with nothing added. They can be tail states, and they and the film's own traps can lie on the miscoordinated atoms that a fast quench leaves. U is the level at which a charge gains an electron less that at which it loses one. It is given only at sites where every carrier is on or beside the defect, and the spin on the B changes in both steps with no bond between anions made or broken, so its mean needn't be the difference of the mean levels. A carrier counts as spread if under about half of it lies in a sphere of 15 atoms' volume. So small a cell can't hold a shallow, hydrogen-like state. A state with no unpaired electron is spin-restricted. Each method has its own state of each charge, which is the lowest that it found, except that one with a spread carrier has to be 0.7 eV lower to count, and one with a carrier trapped elsewhere 0.5 eV. Charges that weren't tried can be lower, as the film itself can trap further carriers. A bond is any contact within 0.45 Å of the covalent radii's sum that no third atom bridges at over 80°. Formation energies have the Fermi level at the method's own valence edge, and exchange atoms with α-rhombohedral B. They leave out what the glass itself gained, where undoing the defect shows a gain. If the B held all the change, its formal valence would be the charge.", "charges_tried": ["+3", "+2", "+1"], "sites": 6, "levels": [{"charges": "+3/+2", "above_valence_edge_in_hse06_ev": {"mean": 4.22, "standard_deviation": 0.12, "sites": 6}, "below_conduction_edge_in_hse06_ev": {"mean": 0.99, "standard_deviation": 0.12, "sites": 6}, "above_valence_edge_by_site_in_hse06_ev": [4.21, 4.24, 4.38, 4.03, 4.26, 4.19], "above_valence_edge_where_all_carriers_are_on_or_beside_the_defect_in_hse06_ev": {"mean": 4.21, "sites": 1}, "above_valence_edge_in_r2scan_ev": {"mean": 3.41, "standard_deviation": 0.14, "sites": 6}, "notes_on_hse06": ["At 5 of the 6 sites a carrier lies mainly on the film's atoms beyond the defect's first neighbours at charge +2, in a trap that the film has anyway or that the defect made."]}, {"charges": "+2/+1", "above_valence_edge_in_hse06_ev": {"mean": 4.21, "standard_deviation": 0.48, "sites": 6}, "below_conduction_edge_in_hse06_ev": {"mean": 1.0, "standard_deviation": 0.38, "sites": 6}, "above_valence_edge_by_site_in_hse06_ev": [3.94, 4.63, 4.15, 3.42, 4.43, 4.66], "above_valence_edge_where_all_carriers_are_on_or_beside_the_defect_in_hse06_ev": {"mean": 3.94, "sites": 1}, "above_valence_edge_in_r2scan_ev": {"mean": 3.4, "standard_deviation": 0.41, "sites": 6}, "notes_on_hse06": ["At 3 of the 6 sites a carrier lies mainly on the film's atoms beyond the defect's first neighbours at charge +2, in a trap that the film has anyway or that the defect made.", "At 2 of the 6 sites a carrier lies mainly on the film's atoms beyond the defect's first neighbours at charge +2 and +1, in a trap that the film has anyway or that the defect made."]}, {"charges": "+3/+1", "above_valence_edge_in_hse06_ev": {"mean": 4.21, "standard_deviation": 0.27, "sites": 6}, "below_conduction_edge_in_hse06_ev": {"mean": 1.0, "standard_deviation": 0.19, "sites": 6}, "above_valence_edge_by_site_in_hse06_ev": [4.07, 4.44, 4.27, 3.72, 4.35, 4.43], "above_valence_edge_where_all_carriers_are_on_or_beside_the_defect_in_hse06_ev": {"mean": 4.12, "standard_deviation": 0.3, "sites": 4}, "above_valence_edge_in_r2scan_ev": {"mean": 3.41, "standard_deviation": 0.26, "sites": 6}, "notes_on_hse06": ["At 2 of the 6 sites a carrier lies mainly on the film's atoms beyond the defect's first neighbours at charge +1, in a trap that the film has anyway or that the defect made."]}], "vertical_levels": [{"from_charge": "+2", "to_charge": "+3", "above_valence_edge_in_hse06_ev": {"mean": 2.17, "sites": 1}, "below_conduction_edge_in_hse06_ev": {"mean": 3.11, "sites": 1}, "above_valence_edge_by_site_in_hse06_ev": [2.17, null, null, null, null, null], "notes_on_hse06": ["At 5 of the 6 sites there is no value, as a carrier lay away from the defect, the orbital nearest the gap wasn't the defect's, the changed state wasn't found on it, or a calculation failed. The mean leaves such sites out."]}, {"from_charge": "+1", "to_charge": "+2", "above_valence_edge_in_hse06_ev": {"mean": 2.03, "standard_deviation": 0.42, "sites": 4}, "below_conduction_edge_in_hse06_ev": {"mean": 3.14, "standard_deviation": 0.29, "sites": 4}, "above_valence_edge_by_site_in_hse06_ev": [2.38, null, 2.13, 1.42, null, 2.17], "notes_on_hse06": ["At 2 of the 6 sites there is no value, as a carrier lay away from the defect, the orbital nearest the gap wasn't the defect's, the changed state wasn't found on it, or a calculation failed. The mean leaves such sites out."]}], "u_by_charge_in_hse06_ev": {"+2": {"mean": -0.26, "sites": 1}}, "states_in_hse06": [{"charge": "+3", "sites_where_it_is_the_lowest_of_the_charges_tried_somewhere_in_the_gap": 6, "sites_by_unpaired_electrons": {"0": 6}, "bonds_of_the_added_B": {"O": {"mean_number": 3.3, "mean_length_angstrom": 1.43}}, "formation_energy_in_r2scan_ev": {"mean": -8.29, "standard_deviation": 0.58, "sites": 6}}, {"charge": "+2", "sites_by_where_its_carriers_lie": {"some trapped elsewhere in the film": 5, "on or beside the defect": 1}, "sites_where_it_is_the_lowest_of_the_charges_tried_somewhere_in_the_gap": 3, "sites_by_unpaired_electrons": {"1": 6}, "sites_by_element_with_most_spin": {"Zr": 5, "B": 1}, "the_guests_spin_and_bonds_are_of": "the 1 of these sites with no carrier elsewhere", "spin_on_the_added_B_where_the_state_has_unpaired_electrons": {"mean": 0.41, "sites": 1}, "bonds_of_the_added_B": {"O": {"mean_number": 3.0, "mean_length_angstrom": 1.43}, "Zr": {"mean_number": 1.0, "mean_length_angstrom": 2.54}}, "formation_energy_in_r2scan_ev": {"mean": -4.89, "standard_deviation": 0.51, "sites": 6}}, {"charge": "+1", "sites_by_where_its_carriers_lie": {"on or beside the defect": 4, "some trapped elsewhere in the film": 2}, "sites_where_it_is_the_lowest_of_the_charges_tried_somewhere_in_the_gap": 6, "sites_by_unpaired_electrons": {"0": 6}, "the_guests_spin_and_bonds_are_of": "the 4 of these sites with no carrier elsewhere", "bonds_of_the_added_B": {"O": {"mean_number": 2.5, "mean_length_angstrom": 1.45}, "Zr": {"mean_number": 1.0, "mean_length_angstrom": 2.45}}, "formation_energy_in_r2scan_ev": {"mean": -1.48, "standard_deviation": 0.22, "sites": 6}}], "film": {"cells": 6, "atoms_in_a_cell": {"O": 72, "Zr": 36}, "atoms_of_all_its_cells_by_number_of_bonds_in_r2scan": {"O": {"2": 12, "3": 262, "4": 156, "5": 2}, "Zr": {"5": 6, "6": 79, "7": 109, "8": 21, "9": 1}}, "density_in_r2scan_rvv10_g_per_cm3": 5.51, "static_dielectric_constant_in_r2scan": 21.55, "electronic_dielectric_constant_in_r2scan": 4.72, "gap_in_hse06_ev": 5.21, "gap_in_r2scan_ev": 4.05, "cells_found_to_trap_one_hole_stably_with_nothing_added_in_hse06": "6 of 6", "level_of_that_hole_above_valence_edge_in_hse06_ev": {"mean": 0.97, "standard_deviation": 0.06, "sites": 6}, "cells_found_to_trap_one_electron_stably_with_nothing_added_in_hse06": "6 of 6", "level_of_that_electron_above_valence_edge_in_hse06_ev": {"mean": 4.61, "standard_deviation": 0.12, "sites": 6}}, "run_times": ["a batch of r²SCAN relaxations in our DFT code, 141 runs (108 to 109 atoms): 10 to 685 s each on 16 vCPUs (AMD EPYC, Intel Xeon).", "a batch of HSE06 relaxations in our DFT code, 33 runs (108 to 109 atoms): 42 to 620 s each on 16 vCPUs (AMD EPYC).", "a batch of HSE06 single points in our DFT code, 4 runs (109 atoms): 66 to 112 s each on 16 vCPUs (AMD EPYC)."]}